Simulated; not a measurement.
{"formula": "Er2FeGa8", "space_group": "P4/mmm", "property": "magnetic moments under pressure", "method": {"name": "r²SCAN, from cells of slightly less and more volume with the shape and atoms relaxed, at 0 K", "program": "our DFT code", "known_error": "In our tests of r²SCAN on three strongly magnetic metals, the net moment's fall with pressure was within 12% of the measured one in two of them, but three times too small in YFe₂, and in 29 crystals whose d ln m/d ln V was 1 or more, another meta-GGA found no magnetic order in half, and typically differed by a factor of two in the rest; none of those tests used our PAW files with 4f in the core."}, "notes": ["The remaining notes are on the crystal's structure and ground state.", "Er is calculated as trivalent, with its 4f electrons held in the core, so their moment and levels are left out. Its PAW file is pslibrary's, regenerated with an added f projector that was set by agreement with VASP.", "r²SCAN puts the magnetic metals Cr, Fe and Co too low in energy beside many of their compounds, so one that has been made can seem unstable, most of all where that element is among its competing phases.", "r²SCAN can give a metal moments that are too large, or that the real one lacks, and can choose the wrong order."], "structure": {"cell": {"a": 4.19, "c": 11.026}, "sites": [["Er", "2g", 0, 0, 0.3081], ["Fe", "1a", 0, 0, 0], ["Ga", "2e", 0, 0.5, 0.5], ["Ga", "2h", 0.5, 0.5, 0.3065], ["Ga", "4i", 0, 0.5, 0.1183]], "relaxed_in": "r²SCAN", "starting_structure": "a calculated one from the Materials Project"}, "values": {"log_moment_slope_with_log_volume": 1.73, "hydrostatic_bulk_modulus_GPa": 81.5}, "ground_state": {"method": "r²SCAN", "program": "our DFT code", "energy_above_hull_meV_per_atom": 10, "magnetic_order_without_4f_moments": "antiferromagnetic"}, "notes_on_the_results": {"notes": ["With 2% less and more volume (steps of 0.02 in ln V), and the shape and atoms relaxed, in the same magnetic order, the pressure changes by +1.70 and −1.56 GPa, which is a bulk modulus of 81.5 GPa. Each 1% of volume changes a by 0.35% and c by 0.29%.", "The integral of the spin density's size, which is 0.25 μB per atom, changes by −3.55% when squeezed and by +3.36% when stretched, so d ln m/d ln V is 1.73."]}, "run_times": {"this_property": ["Our DFT code, r²SCAN relaxation in a fixed cell, 5 runs (22 atoms, 243 k-points, spin-polarised): from 30 s (1 step) to 43 s (4 steps) on 16 vCPUs (AMD EPYC), summing to 3.0 min."]}}